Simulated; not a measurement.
{"formula": "InRh4S8", "space_group": "F-43m", "property": "plasma frequency and Fermi velocity", "method": {"name": "r²SCAN", "program": "The DFT code and BoltzTraP2 26.3.1", "known_error": "In our tests on 28 metals, its plasma frequencies missed the measured ones by 13% in the median and were mostly too high, most of all in the magnets Fe and FeSn, at 1.7 and 2.6 times the measured."}, "notes": ["BoltzTraP2 interpolated the bands from 35 irreducible k-points. The sums over the Fermi surface are at 300 K, without spin–orbit coupling. The plasma frequency is Drude's, unscreened. All electrons are taken to have one mean free path λ, which isn't calculated. Correlations that make electrons heavier are left out."], "structure": {"cell": {"a": 10.101}, "sites": [["In", "4a", 0, 0, 0], ["Rh", "16e", 0.3792, 0.3792, 0.3792], ["S", "16e", 0.1411, 0.1411, 0.1411], ["S", "16e", 0.6104, 0.6104, 0.6104]], "relaxed_in": "r²SCAN", "starting_structure": "a calculated one from the Alexandria database"}, "values": {"plasma_frequency_eV": 1.37, "rms_fermi_velocity_1e5_m_per_s": 1.37, "resistivity_times_mean_free_path_1e-16_ohm_m2": 39.0}, "ground_state": {"method": "r²SCAN", "program": "dft", "energy_above_hull_meV_per_atom": 46, "magnetic_order": "none"}, "notes_on_the_results": {"notes": ["On their own k-mesh, these sums have 0.76 states per eV and atom at the Fermi level.", "The remaining notes are on the crystal's structure and ground state.", "The ground state's Fermi level lies less than 0.1 eV below a gap of about 0.9 eV, with 1 hole between them for every 13 atoms."]}, "run_times": {"this_property": ["r²SCAN single point with band energies, 2 runs (13 atoms, 6×6×6 k-mesh): 16 s (bands at 20 k-points) and 21 s (bands at 35 k-points) on 4 vCPUs (AMD EPYC).", "r²SCAN single point with band energies (13 atoms, 6×6×6 k-mesh, bands at 320 k-points): 34 s on 16 vCPUs (AMD EPYC).", "BoltzTraP2, band interpolation and Boltzmann transport, 2 runs (13 atoms, 6 bands): 3 s (20 irreducible k-points) and 3 s (35 irreducible k-points) on 4 vCPUs (AMD EPYC).", "Together these used 12 vCPU-minutes."]}}